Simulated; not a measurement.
{"formula": "SrAg2SeS", "space_group": "I4cm", "property": "effective masses", "method": {"name": "r²SCAN+rVV10 without spin–orbit coupling or phonons, as the bare bands' conductivity masses, averaged over each edge's carriers at 300 K", "program": "The DFT code and BoltzTraP2 26.3.1", "known_error": "In our tests against HSE06 with spin–orbit coupling, r²SCAN's mean masses were 8% off for the electrons of 12 semiconductors and 13% off for the holes of nine, which were mostly too light."}, "notes": ["A carrier's mass is the harmonic mean over directions.", "The distance to the next band is the least at one k-point, among the states within 0.1 eV of the edge.", "Coordinates of k are in the reciprocal axes of the conventional cell.", "The remaining notes are on the crystal's structure and ground state.", "r²SCAN+rVV10 puts Cu's and Ag's filled d levels too high, so such a compound's gap is typically 0.6 to 1.1 eV too narrow, and can close."], "caution": "Some of these results are doubtful; see the notes after them.", "values": {"electron_mass_mₑ": 0.25, "electron_masses_by_direction_mₑ": {"in the ab plane": 0.25, "along c": 0.24}, "electron_density_of_states_mass_mₑ": 0.24, "effective_density_of_conduction_states_at_300_K_per_cm3": 2.9e+18, "conduction_bottom_at": "Γ", "distance_to_the_next_conduction_band_eV": 0.79, "hole_mass_mₑ": 0.89, "hole_masses_by_direction_mₑ": {"in the ab plane": 0.64, "along c": 4.1}, "hole_density_of_states_mass_mₑ": 5.3, "effective_density_of_valence_states_at_300_K_per_cm3": 3.1e+20, "valence_top_at": "zone-boundary point k = (0.5, 0.5, 0)", "distance_to_the_next_valence_band_eV": 0.0}, "structure": {"cell": {"a": 6.038, "c": 13.814}, "sites": [["Ag", "8c", 0.1653, 0.6653, 0], ["Sr", "4a", 0, 0, 0.189], ["Se", "4a", 0, 0, 0.4047], ["S", "4b", 0.5, 0, 0.1577]], "relaxed_in": "r²SCAN+rVV10", "starting_structure": "a calculated one from the Alexandria database"}, "ground_state": {"method": "r²SCAN+rVV10", "program": "dft", "energy_above_hull_meV_per_atom": 126, "magnetic_order": "none"}, "notes_on_the_results": {"notes": ["With spin–orbit coupling the valence top is at Γ, so the holes' masses may differ from these."]}, "run_times": {"this_property": ["r²SCAN+rVV10 single point with band energies, 2 runs (10 atoms, 36 k-points): 17 s (bands at 1 k-point) and 33 s (bands at 27 k-points) on 4 vCPUs (Intel Xeon).", "r²SCAN+rVV10 single point with band energies, 5 runs (10 atoms, 36 k-points): from 10 s (bands at 251 k-points) to 30 s (bands at 320 k-points) on 16 vCPUs (AMD EPYC), summing to 81 s.", "BoltzTraP2, band interpolation and Boltzmann transport (10 atoms, 3 bands, 661 irreducible k-points): 12 s on 4 vCPUs (AMD EPYC).", "Together these used 26 vCPU-minutes."]}}